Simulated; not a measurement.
{"material": "amorphous La₀.₈Sr₀.₂O₁.₄ on GaN", "family": "amorphous insulators on GaN and silicon carbide", "design": {"channel": "GaN", "host": "La", "guest": "Sr", "share": 0.2, "nitrogen": 0}, "what": "one periodic stack of amorphous La₀.₈Sr₀.₂O₁.₄ and GaN(0001), with two interfaces", "formula": "Ga120La32Sr8H18N120O65", "method": "Quenched from the melt with the learned potential PET-MAD, and partly relaxed in r²SCAN with the channel's inner planes held. The barriers use this stack's line-up, HSE06 edges for the channel, and dielectric-dependent PBE0 edges for the vibrating glass. The channel is two mirrored halves, whose backs are capped with hydrogen and face each other across a gap.", "check_against_measurements": {"summary": "Barriers for holes were compared with 18 photoemission values from three groups, mostly of simple oxides on GaN. A change of insulator within one group's values was 0.63 eV off, against 1.03 eV for predicting no change, but among the metal oxides alone it was hardly better than predicting no change. Barriers for electrons failed the same check (1.6 eV off, no better than no change), and oxynitrides, the interface's own dipole and the other properties are unchecked.", "properties": {"barrier for holes": {"bar": "missed, with an error in a change of 0.63 eV, where 0.5 was allowed and predicting no change gives 1.03", "least_change_taken_as_resolved": "0.65 eV"}}, "failed": {"barrier for electrons": "an error in a change of 1.63 eV, against a bar of 0.50 and 1.60 for predicting no change"}}, "known_limit": "Against 12 measured cases on GaN and SiC, ten of this method's conduction edges were within about 0.8 eV, as often high as low. MgO's was about 3 eV too low, and that of an oxide of Al and Ti 1.5 eV too high. So a change in the barrier for electrons between insulators was no better than predicting none.", "caveats": ["By our own rule, a cell is partly crystallised if its cations' strongest Bragg peak is over half a perfect crystal's. Glassy ones have 0.15 to 0.4 of it, and some lie between.", "The hybrid's gaps of these glasses can miss those of real films by about 2 eV either way. Silica's is 9.9 eV against a measured 8.9 (Afanas'ev and Stesmans, 2000), and MgO's barriers on GaN are 2.3 eV for holes and 0.1 for electrons, against a measured 1.2 and 2.8 (Supardan and colleagues, 2019)."], "against_photoemission": "This very pair wasn't compared. In the check's La₂O₃ on GaN, the barrier for holes is 0.97 eV below one group's measured value. This design may miss by another amount.", "quench_ps": 13.8, "partly_crystallised": false, "strongest_bragg_peak_of_the_cations": 0.293, "barriers_ev": {"electrons": 1.705, "holes": 0.072}, "r2scan_gap_at_one_k_point_ev": 1.794, "largest_force_left_ev_angstrom": 0.11, "structure_from_learned_potential": {"lattice_angstrom": [[9.567, 5.524, 0.0], [-9.567, 5.524, 0.0], [0.0, 0.0, 49.841]], "sites_fractional": [["Ga", 0.006, 0.498, 0.5636], ["Ga", 0.1633, 0.8338, 0.5664], ["Ga", 0.0027, 0.0005, 0.5543], ["Ga", 0.1587, 0.319, 0.5638], ["Ga", 0.3314, 0.6681, 0.5645], ["Ga", 0.3383, 0.1661, 0.5557], ["Ga", 0.4935, 0.4978, 0.5649], ["Ga", 0.6703, 0.8293, 0.5624], ["Ga", 0.5035, 0.9989, 0.5659], ["Ga", 0.67, 0.3359, 0.5647], ["Ga", 0.8288, 0.6594, 0.5643], ["Ga", 0.8335, 0.1681, 0.5549], ["N", 0.1673, 0.6721, 0.5508], ["N", 0.3346, 0.9962, 0.5513], ["N", 0.1711, 0.1636, 0.5474], ["N", 0.3246, 0.4944, 0.5514], ["N", 0.5037, 0.8339, 0.551], ["N", 0.5027, 0.3352, 0.5501], ["N", 0.6633, 0.6599, 0.5501], ["N", 0.8353, 0.0012, 0.5486], ["N", 0.665, 0.1663, 0.5503], ["N", 0.8372, 0.4979, 0.5506], ["N", 0.9962, 0.8297, 0.5503], ["N", 0.0016, 0.3308, 0.5486], ["Ga", 0.1673, 0.6675, 0.5116], ["Ga", 0.3331, 0.9965, 0.5108], ["Ga", 0.168, 0.1687, 0.5083], ["Ga", 0.3329, 0.5003, 0.5118], ["Ga", 0.4997, 0.8329, 0.5116], ["Ga", 0.5028, 0.3365, 0.5104], ["Ga", 0.6663, 0.6651, 0.5111], ["Ga", 0.8314, 0.9985, 0.5086], ["Ga", 0.6637, 0.1667, 0.5104], ["Ga", 0.8343, 0.4997, 0.5115], ["Ga", 0.9997, 0.8294, 0.5104], ["Ga", 0.0024, 0.3358, 0.5096], ["N", 0.0, 0.5, 0.498], ["N", 0.1667, 0.8333, 0.498], ["N", 0.0, 0.0, 0.498], ["N", 0.1667, 0.3333, 0.498], ["N", 0.3333, 0.6667, 0.498], ["N", 0.3333, 0.1667, 0.498], ["N", 0.5, 0.5, 0.498], ["N", 0.6667, 0.8333, 0.498], ["N", 0.5, 0.0, 0.498], ["N", 0.6667, 0.3333, 0.498], ["N", 0.8333, 0.6667, 0.498], ["N", 0.8333, 0.1667, 0.498], ["Ga", 0.0, 0.5, 0.4587], ["Ga", 0.1667, 0.8333, 0.4587], ["Ga", 0.0, 0.0, 0.4587], ["Ga", 0.1667, 0.3333, 0.4587], ["Ga", 0.3333, 0.6667, 0.4587], ["Ga", 0.3333, 0.1667, 0.4587], ["Ga", 0.5, 0.5, 0.4587], ["Ga", 0.6667, 0.8333, 0.4587], ["Ga", 0.5, 0.0, 0.4587], ["Ga", 0.6667, 0.3333, 0.4587], ["Ga", 0.8333, 0.6667, 0.4587], ["Ga", 0.8333, 0.1667, 0.4587], ["N", 0.1667, 0.6667, 0.4459], ["N", 0.3333, 1.0, 0.4459], ["N", 0.1667, 0.1667, 0.4459], ["N", 0.3333, 0.5, 0.4459], ["N", 0.5, 0.8333, 0.4459], ["N", 0.5, 0.3333, 0.4459], ["N", 0.6667, 0.6667, 0.4459], ["N", 0.8333, 1.0, 0.4459], ["N", 0.6667, 0.1667, 0.4459], ["N", 0.8333, 0.5, 0.4459], ["N", 0.0, 0.8333, 0.4459], ["N", 1.0, 0.3333, 0.4459], ["Ga", 0.1667, 0.6667, 0.4066], ["Ga", 0.3333, 1.0, 0.4066], ["Ga", 0.1667, 0.1667, 0.4066], ["Ga", 0.3333, 0.5, 0.4066], ["Ga", 0.5, 0.8333, 0.4066], ["Ga", 0.5, 0.3333, 0.4066], ["Ga", 0.6667, 0.6667, 0.4066], ["Ga", 0.8333, 1.0, 0.4066], ["Ga", 0.6667, 0.1667, 0.4066], ["Ga", 0.8333, 0.5, 0.4066], ["Ga", 0.0, 0.8333, 0.4066], ["Ga", 1.0, 0.3333, 0.4066], ["N", 0.0, 0.5, 0.3938], ["N", 0.1667, 0.8333, 0.3938], ["N", 0.0, 0.0, 0.3938], ["N", 0.1667, 0.3333, 0.3938], ["N", 0.3333, 0.6667, 0.3938], ["N", 0.3333, 0.1667, 0.3938], ["N", 0.5, 0.5, 0.3938], ["N", 0.6667, 0.8333, 0.3938], ["N", 0.5, 0.0, 0.3938], ["N", 0.6667, 0.3333, 0.3938], ["N", 0.8333, 0.6667, 0.3938], ["N", 0.8333, 0.1667, 0.3938], ["Ga", 0.0, 0.5, 0.3545], ["Ga", 0.1667, 0.8333, 0.3545], ["Ga", 0.0, 0.0, 0.3545], ["Ga", 0.1667, 0.3333, 0.3545], ["Ga", 0.3333, 0.6667, 0.3545], ["Ga", 0.3333, 0.1667, 0.3545], ["Ga", 0.5, 0.5, 0.3545], ["Ga", 0.6667, 0.8333, 0.3545], ["Ga", 0.5, 0.0, 0.3545], ["Ga", 0.6667, 0.3333, 0.3545], ["Ga", 0.8333, 0.6667, 0.3545], ["Ga", 0.8333, 0.1667, 0.3545], ["N", 0.1667, 0.6667, 0.3417], ["N", 0.3333, 1.0, 0.3417], ["N", 0.1667, 0.1667, 0.3417], ["N", 0.3333, 0.5, 0.3417], ["N", 0.5, 0.8333, 0.3417], ["N", 0.5, 0.3333, 0.3417], ["N", 0.6667, 0.6667, 0.3417], ["N", 0.8333, 1.0, 0.3417], ["N", 0.6667, 0.1667, 0.3417], ["N", 0.8333, 0.5, 0.3417], ["N", 0.0, 0.8333, 0.3417], ["N", 1.0, 0.3333, 0.3417], ["H", 0.3333, 1.0, 0.3212], ["H", 0.1667, 0.1667, 0.3212], ["H", 0.3333, 0.5, 0.3212], ["H", 0.5, 0.8333, 0.3212], ["H", 0.6667, 0.6667, 0.3212], ["H", 0.6667, 0.1667, 0.3212], ["H", 0.8333, 0.5, 0.3212], ["H", 0.0, 0.8333, 0.3212], ["H", 1.0, 0.3333, 0.3212], ["Ga", 0.0041, 0.5052, 0.9989], ["Ga", 0.1679, 0.8374, 0.9991], ["Ga", 0.9891, 0.993, 0.9984], ["Ga", 0.1625, 0.3282, 0.9991], ["Ga", 0.335, 0.6613, 0.998], ["Ga", 0.3361, 0.1712, 0.9974], ["Ga", 0.5097, 0.5037, 0.9983], ["Ga", 0.6656, 0.8326, 0.0112], ["Ga", 0.5013, 0.9977, 0.9991], ["Ga", 0.6631, 0.3304, 0.0005], ["Ga", 0.8372, 0.668, 0.0088], ["Ga", 0.8321, 0.1704, 0.9995], ["N", 0.1715, 0.6703, 0.0119], ["N", 0.3366, 0.0034, 0.0115], ["N", 0.1612, 0.159, 0.0111], ["N", 0.3359, 0.4957, 0.0116], ["N", 0.4961, 0.8291, 0.0135], ["N", 0.4991, 0.3353, 0.0128], ["N", 0.6693, 0.6668, 0.0151], ["N", 0.8319, 0.0032, 0.014], ["N", 0.6652, 0.1647, 0.0131], ["N", 0.8341, 0.499, 0.013], ["N", 0.0018, 0.8361, 0.0138], ["N", 0.9993, 0.3357, 0.0123], ["Ga", 0.1674, 0.6672, 0.0514], ["Ga", 0.3341, 0.0016, 0.0512], ["Ga", 0.1672, 0.1663, 0.051], ["Ga", 0.3334, 0.4992, 0.0512], ["Ga", 0.4953, 0.8329, 0.0533], ["Ga", 0.499, 0.3329, 0.0517], ["Ga", 0.6648, 0.6634, 0.0548], ["Ga", 0.8371, 0.0042, 0.0535], ["Ga", 0.6664, 0.1659, 0.052], ["Ga", 0.8336, 0.4969, 0.053], ["Ga", 0.0033, 0.8365, 0.0532], ["Ga", 0.0006, 0.334, 0.0517], ["N", 0.0, 0.5, 0.065], ["N", 0.1667, 0.8333, 0.065], ["N", 0.0, 0.0, 0.065], ["N", 0.1667, 0.3333, 0.065], ["N", 0.3333, 0.6667, 0.065], ["N", 0.3333, 0.1667, 0.065], ["N", 0.5, 0.5, 0.065], ["N", 0.6667, 0.8333, 0.065], ["N", 0.5, 0.0, 0.065], ["N", 0.6667, 0.3333, 0.065], ["N", 0.8333, 0.6667, 0.065], ["N", 0.8333, 0.1667, 0.065], ["Ga", 0.0, 0.5, 0.1042], ["Ga", 0.1667, 0.8333, 0.1042], ["Ga", 0.0, 0.0, 0.1042], ["Ga", 0.1667, 0.3333, 0.1042], ["Ga", 0.3333, 0.6667, 0.1042], ["Ga", 0.3333, 0.1667, 0.1042], ["Ga", 0.5, 0.5, 0.1042], ["Ga", 0.6667, 0.8333, 0.1042], ["Ga", 0.5, 0.0, 0.1042], ["Ga", 0.6667, 0.3333, 0.1042], ["Ga", 0.8333, 0.6667, 0.1042], ["Ga", 0.8333, 0.1667, 0.1042], ["N", 0.1667, 0.6667, 0.1171], ["N", 0.3333, 1.0, 0.1171], ["N", 0.1667, 0.1667, 0.1171], ["N", 0.3333, 0.5, 0.1171], ["N", 0.5, 0.8333, 0.1171], ["N", 0.5, 0.3333, 0.1171], ["N", 0.6667, 0.6667, 0.1171], ["N", 0.8333, 1.0, 0.1171], ["N", 0.6667, 0.1667, 0.1171], ["N", 0.8333, 0.5, 0.1171], ["N", 0.0, 0.8333, 0.1171], ["N", 1.0, 0.3333, 0.1171], ["Ga", 0.1667, 0.6667, 0.1563], ["Ga", 0.3333, 1.0, 0.1563], ["Ga", 0.1667, 0.1667, 0.1563], ["Ga", 0.3333, 0.5, 0.1563], ["Ga", 0.5, 0.8333, 0.1563], ["Ga", 0.5, 0.3333, 0.1563], ["Ga", 0.6667, 0.6667, 0.1563], ["Ga", 0.8333, 1.0, 0.1563], ["Ga", 0.6667, 0.1667, 0.1563], ["Ga", 0.8333, 0.5, 0.1563], ["Ga", 0.0, 0.8333, 0.1563], ["Ga", 1.0, 0.3333, 0.1563], ["N", 0.0, 0.5, 0.1692], ["N", 0.1667, 0.8333, 0.1692], ["N", 0.0, 0.0, 0.1692], ["N", 0.1667, 0.3333, 0.1692], ["N", 0.3333, 0.6667, 0.1692], ["N", 0.3333, 0.1667, 0.1692], ["N", 0.5, 0.5, 0.1692], ["N", 0.6667, 0.8333, 0.1692], ["N", 0.5, 0.0, 0.1692], ["N", 0.6667, 0.3333, 0.1692], ["N", 0.8333, 0.6667, 0.1692], ["N", 0.8333, 0.1667, 0.1692], ["Ga", 0.0, 0.5, 0.2084], ["Ga", 0.1667, 0.8333, 0.2084], ["Ga", 0.0, 0.0, 0.2084], ["Ga", 0.1667, 0.3333, 0.2084], ["Ga", 0.3333, 0.6667, 0.2084], ["Ga", 0.3333, 0.1667, 0.2084], ["Ga", 0.5, 0.5, 0.2084], ["Ga", 0.6667, 0.8333, 0.2084], ["Ga", 0.5, 0.0, 0.2084], ["Ga", 0.6667, 0.3333, 0.2084], ["Ga", 0.8333, 0.6667, 0.2084], ["Ga", 0.8333, 0.1667, 0.2084], ["N", 0.1667, 0.6667, 0.2213], ["N", 0.3333, 1.0, 0.2213], ["N", 0.1667, 0.1667, 0.2213], ["N", 0.3333, 0.5, 0.2213], ["N", 0.5, 0.8333, 0.2213], ["N", 0.5, 0.3333, 0.2213], ["N", 0.6667, 0.6667, 0.2213], ["N", 0.8333, 1.0, 0.2213], ["N", 0.6667, 0.1667, 0.2213], ["N", 0.8333, 0.5, 0.2213], ["N", 0.0, 0.8333, 0.2213], ["N", 1.0, 0.3333, 0.2213], ["H", 0.3333, 1.0, 0.2417], ["H", 0.1667, 0.1667, 0.2417], ["H", 0.3333, 0.5, 0.2417], ["H", 0.5, 0.8333, 0.2417], ["H", 0.6667, 0.6667, 0.2417], ["H", 0.6667, 0.1667, 0.2417], ["H", 0.8333, 0.5, 0.2417], ["H", 0.0, 0.8333, 0.2417], ["H", 1.0, 0.3333, 0.2417], ["O", 0.0047, 0.5235, 0.9621], ["Sr", 0.7767, 0.5361, 0.9388], ["La", 0.1105, 0.0202, 0.7488], ["O", 0.177, 0.0474, 0.6671], ["O", 0.5874, 0.1049, 0.7626], ["O", 0.6297, 0.464, 0.8977], ["La", 0.3926, 0.9189, 0.7413], ["O", 0.6621, 0.7029, 0.8153], ["La", 0.9338, 0.0907, 0.8797], ["O", 0.1225, 0.243, 0.5973], ["O", 0.1663, 0.7502, 0.6631], ["O", 0.3479, 0.1901, 0.9601], ["O", 0.3084, 0.7419, 0.7757], ["La", 0.0076, 0.62, 0.6278], ["O", 0.5751, 0.1551, 0.8608], ["O", 0.2258, 0.2788, 0.7133], ["O", 0.7237, 0.855, 0.5974], ["Sr", 0.0506, 0.6115, 0.7545], ["O", 0.1473, 0.5312, 0.7188], ["O", 0.0016, 0.6225, 0.9085], ["O", 0.3493, 0.6546, 0.9615], ["O", 0.4572, 0.8842, 0.8235], ["O", 0.5626, 0.5487, 0.963], ["La", 0.4269, 0.6659, 0.807], ["La", 0.7046, 0.9254, 0.9486], ["O", 0.6666, 0.3387, 0.6008], ["O", 0.7235, 0.3728, 0.8031], ["O", 0.1103, 0.1889, 0.7751], ["O", 0.0596, 0.1211, 0.8392], ["O", 0.7626, 0.3026, 0.916], ["La", 0.5446, 0.8236, 0.6262], ["O", 0.9707, 0.3368, 0.8654], ["Sr", 0.3364, 0.1425, 0.8727], ["La", 0.1373, 0.0329, 0.9363], ["Sr", 0.9216, 0.4236, 0.6927], ["O", 0.8269, 0.1505, 0.9626], ["O", 0.0273, 0.6217, 0.8066], ["Sr", 0.3221, 0.975, 0.6367], ["O", 0.3762, 0.129, 0.7282], ["La", 0.3483, 0.446, 0.9395], ["Sr", 0.6922, 0.944, 0.6916], ["O", 0.9269, 0.9459, 0.9634], ["O", 0.8336, 0.6564, 0.6007], ["O", 0.4673, 0.8173, 0.7129], ["La", 0.2209, 0.8584, 0.8088], ["La", 0.7647, 0.3728, 0.8749], ["La", 0.2932, 0.6508, 0.684], ["La", 0.8189, 0.2266, 0.7505], ["O", 0.1437, 0.8535, 0.6023], ["Sr", 0.0271, 0.1767, 0.6816], ["O", 0.3641, 0.1122, 0.7971], ["O", 0.8834, 0.7416, 0.6521], ["O", 0.3408, 0.68, 0.6011], ["La", 0.5311, 0.1552, 0.9363], ["O", 0.4407, 0.6201, 0.6529], ["O", 0.1491, 0.8491, 0.9629], ["O", 0.8217, 0.6063, 0.851], ["O", 0.9562, 0.9625, 0.7137], ["La", 0.6007, 0.5866, 0.8631], ["O", 0.3047, 0.9891, 0.9127], ["O", 0.4763, 0.4851, 0.6011], ["O", 0.2221, 0.4649, 0.822], ["O", 0.1898, 0.2376, 0.9013], ["O", 0.142, 0.8342, 0.7304], ["La", 0.2112, 0.7219, 0.9356], ["O", 0.5204, 0.979, 0.9624], ["La", 0.5386, 0.9129, 0.8684], ["O", 0.149, 0.3191, 0.9622], ["O", 0.404, 0.3788, 0.8512], ["La", 0.2402, 0.4549, 0.6219], ["La", 0.925, 0.9127, 0.6225], ["O", 0.4396, 0.6665, 0.8637], ["La", 0.0188, 0.7716, 0.8765], ["O", 0.5361, 0.9764, 0.6568], ["La", 0.0309, 0.8333, 0.6889], ["La", 0.8757, 0.9838, 0.811], ["La", 0.9737, 0.3464, 0.935], ["La", 0.2758, 0.2672, 0.8104], ["O", 0.21, 0.5134, 0.9143], ["O", 0.4088, 0.4406, 0.7776], ["O", 0.5045, 0.25, 0.651], ["La", 0.9844, 0.3899, 0.8145], ["O", 0.8301, 0.9948, 0.6499], ["O", 0.7498, 0.9603, 0.8512], ["O", 0.8018, 0.4206, 0.7374], ["O", 0.5192, 0.0131, 0.6022], ["Sr", 0.5456, 0.3068, 0.7602], ["La", 0.2223, 0.4104, 0.7488], ["La", 0.3691, 0.2234, 0.6896], ["O", 0.9931, 0.8632, 0.7888], ["O", 0.0279, 0.3964, 0.7699], ["La", 0.6454, 0.5002, 0.6302], ["O", 0.8372, 0.1851, 0.7047], ["O", 0.8134, 0.437, 0.6507], ["La", 0.5917, 0.1294, 0.8112], ["O", 0.9704, 0.9204, 0.8993], ["O", 0.115, 0.4304, 0.6601], ["O", 0.2139, 0.9069, 0.8518], ["La", 0.8141, 0.616, 0.8043], ["O", 0.0406, 0.4797, 0.5985], ["La", 0.6739, 0.2006, 0.6362], ["O", 0.6639, 0.3301, 0.9646], ["O", 0.6998, 0.979, 0.9077], ["O", 0.8147, 0.1493, 0.7996], ["La", 0.2245, 0.4356, 0.8709]]}, "structure_after_r2scan": {"lattice_angstrom": [[9.567, 5.524, 0.0], [-9.567, 5.524, 0.0], [0.0, 0.0, 49.841]], "sites_fractional": [["Ga", 0.0048, 0.4988, 0.5636], ["Ga", 0.1608, 0.8323, 0.5667], ["Ga", 0.0025, 0.0018, 0.5562], ["Ga", 0.1586, 0.3202, 0.5637], ["Ga", 0.3308, 0.6686, 0.5643], ["Ga", 0.3374, 0.1666, 0.5567], ["Ga", 0.493, 0.4987, 0.5652], ["Ga", 0.6698, 0.8298, 0.5628], ["Ga", 0.5022, 0.9987, 0.566], ["Ga", 0.669, 0.3365, 0.5651], ["Ga", 0.8279, 0.66, 0.5652], ["Ga", 0.8339, 0.1685, 0.5562], ["N", 0.1667, 0.6722, 0.5505], ["N", 0.3333, 0.9965, 0.5514], ["N", 0.1705, 0.1638, 0.5476], ["N", 0.3244, 0.4952, 0.5511], ["N", 0.5033, 0.8342, 0.5508], ["N", 0.5017, 0.3355, 0.5502], ["N", 0.663, 0.6605, 0.5503], ["N", 0.8352, 0.0018, 0.5486], ["N", 0.6652, 0.1668, 0.5506], ["N", 0.8363, 0.4987, 0.5507], ["N", 0.9949, 0.8305, 0.5505], ["N", 0.0009, 0.3312, 0.5486], ["Ga", 0.1671, 0.6676, 0.5118], ["Ga", 0.3329, 0.9968, 0.5113], ["Ga", 0.1677, 0.1682, 0.5088], ["Ga", 0.3327, 0.5002, 0.512], ["Ga", 0.4998, 0.833, 0.5118], ["Ga", 0.5024, 0.3364, 0.5108], ["Ga", 0.6663, 0.6651, 0.5116], ["Ga", 0.8319, 0.9988, 0.5092], ["Ga", 0.6641, 0.1668, 0.5109], ["Ga", 0.8342, 0.5001, 0.5118], ["Ga", 0.9992, 0.83, 0.511], ["Ga", 0.0019, 0.3354, 0.51], ["N", 0.0, 0.5, 0.498], ["N", 0.1667, 0.8333, 0.498], ["N", 0.0, 0.0, 0.498], ["N", 0.1667, 0.3333, 0.498], ["N", 0.3333, 0.6667, 0.498], ["N", 0.3333, 0.1667, 0.498], ["N", 0.5, 0.5, 0.498], ["N", 0.6667, 0.8333, 0.498], ["N", 0.5, 0.0, 0.498], ["N", 0.6667, 0.3333, 0.498], ["N", 0.8333, 0.6667, 0.498], ["N", 0.8333, 0.1667, 0.498], ["Ga", 0.0, 0.5, 0.4587], ["Ga", 0.1667, 0.8333, 0.4587], ["Ga", 0.0, 0.0, 0.4587], ["Ga", 0.1667, 0.3333, 0.4587], ["Ga", 0.3333, 0.6667, 0.4587], ["Ga", 0.3333, 0.1667, 0.4587], ["Ga", 0.5, 0.5, 0.4587], ["Ga", 0.6667, 0.8333, 0.4587], ["Ga", 0.5, 0.0, 0.4587], ["Ga", 0.6667, 0.3333, 0.4587], ["Ga", 0.8333, 0.6667, 0.4587], ["Ga", 0.8333, 0.1667, 0.4587], ["N", 0.1667, 0.6667, 0.4459], ["N", 0.3333, 1.0, 0.4459], ["N", 0.1667, 0.1667, 0.4459], ["N", 0.3333, 0.5, 0.4459], ["N", 0.5, 0.8333, 0.4459], ["N", 0.5, 0.3333, 0.4459], ["N", 0.6667, 0.6667, 0.4459], ["N", 0.8333, 1.0, 0.4459], ["N", 0.6667, 0.1667, 0.4459], ["N", 0.8333, 0.5, 0.4459], ["N", 0.0, 0.8333, 0.4459], ["N", 1.0, 0.3333, 0.4459], ["Ga", 0.1667, 0.6667, 0.4066], ["Ga", 0.3333, 1.0, 0.4066], ["Ga", 0.1667, 0.1667, 0.4066], ["Ga", 0.3333, 0.5, 0.4066], ["Ga", 0.5, 0.8333, 0.4066], ["Ga", 0.5, 0.3333, 0.4066], ["Ga", 0.6667, 0.6667, 0.4066], ["Ga", 0.8333, 1.0, 0.4066], ["Ga", 0.6667, 0.1667, 0.4066], ["Ga", 0.8333, 0.5, 0.4066], ["Ga", 0.0, 0.8333, 0.4066], ["Ga", 1.0, 0.3333, 0.4066], ["N", 0.0, 0.5, 0.3938], ["N", 0.1667, 0.8333, 0.3938], ["N", 0.0, 0.0, 0.3938], ["N", 0.1667, 0.3333, 0.3938], ["N", 0.3333, 0.6667, 0.3938], ["N", 0.3333, 0.1667, 0.3938], ["N", 0.5, 0.5, 0.3938], ["N", 0.6667, 0.8333, 0.3938], ["N", 0.5, 0.0, 0.3938], ["N", 0.6667, 0.3333, 0.3938], ["N", 0.8333, 0.6667, 0.3938], ["N", 0.8333, 0.1667, 0.3938], ["Ga", 0.0, 0.5, 0.3545], ["Ga", 0.1667, 0.8333, 0.3545], ["Ga", 0.0, 0.0, 0.3545], ["Ga", 0.1667, 0.3333, 0.3545], ["Ga", 0.3333, 0.6667, 0.3545], ["Ga", 0.3333, 0.1667, 0.3545], ["Ga", 0.5, 0.5, 0.3545], ["Ga", 0.6667, 0.8333, 0.3545], ["Ga", 0.5, 0.0, 0.3545], ["Ga", 0.6667, 0.3333, 0.3545], ["Ga", 0.8333, 0.6667, 0.3545], ["Ga", 0.8333, 0.1667, 0.3545], ["N", 0.1667, 0.6667, 0.3417], ["N", 0.3333, 1.0, 0.3417], ["N", 0.1667, 0.1667, 0.3417], ["N", 0.3333, 0.5, 0.3417], ["N", 0.5, 0.8333, 0.3417], ["N", 0.5, 0.3333, 0.3417], ["N", 0.6667, 0.6667, 0.3417], ["N", 0.8333, 1.0, 0.3417], ["N", 0.6667, 0.1667, 0.3417], ["N", 0.8333, 0.5, 0.3417], ["N", 0.0, 0.8333, 0.3417], ["N", 1.0, 0.3333, 0.3417], ["H", 0.3333, 1.0, 0.3212], ["H", 0.1667, 0.1667, 0.3212], ["H", 0.3333, 0.5, 0.3212], ["H", 0.5, 0.8333, 0.3212], ["H", 0.6667, 0.6667, 0.3212], ["H", 0.6667, 0.1667, 0.3212], ["H", 0.8333, 0.5, 0.3212], ["H", 0.0, 0.8333, 0.3212], ["H", 1.0, 0.3333, 0.3212], ["Ga", 0.0036, 0.5068, 0.9985], ["Ga", 0.1688, 0.8402, 0.9992], ["Ga", 0.9903, 0.9943, 0.9991], ["Ga", 0.1629, 0.3288, 0.9982], ["Ga", 0.3329, 0.6628, 0.9976], ["Ga", 0.3376, 0.1717, 0.9974], ["Ga", 0.5064, 0.5034, 0.9976], ["Ga", 0.6663, 0.8337, 0.0097], ["Ga", 0.5032, 0.9987, 0.9988], ["Ga", 0.6634, 0.3315, 0.0001], ["Ga", 0.8376, 0.6692, 0.0076], ["Ga", 0.8331, 0.172, 0.9993], ["N", 0.1706, 0.672, 0.0121], ["N", 0.339, 0.0048, 0.0119], ["N", 0.1627, 0.1608, 0.0114], ["N", 0.3345, 0.4971, 0.0115], ["N", 0.4965, 0.8293, 0.0134], ["N", 0.4999, 0.3374, 0.0129], ["N", 0.669, 0.6674, 0.0145], ["N", 0.8316, 0.0044, 0.0142], ["N", 0.6663, 0.1662, 0.0132], ["N", 0.8339, 0.5002, 0.0132], ["N", 0.0015, 0.8365, 0.0142], ["N", 0.0007, 0.3376, 0.0121], ["Ga", 0.1673, 0.6674, 0.0511], ["Ga", 0.3346, 0.0018, 0.051], ["Ga", 0.1674, 0.1667, 0.0508], ["Ga", 0.3331, 0.4991, 0.0507], ["Ga", 0.4956, 0.8328, 0.0527], ["Ga", 0.4991, 0.3332, 0.0514], ["Ga", 0.6649, 0.6637, 0.054], ["Ga", 0.8363, 0.0039, 0.0531], ["Ga", 0.6664, 0.1661, 0.0517], ["Ga", 0.8336, 0.4973, 0.0526], ["Ga", 0.0028, 0.836, 0.053], ["Ga", 0.0009, 0.3343, 0.0512], ["N", 0.0, 0.5, 0.065], ["N", 0.1667, 0.8333, 0.065], ["N", 0.0, 0.0, 0.065], ["N", 0.1667, 0.3333, 0.065], ["N", 0.3333, 0.6667, 0.065], ["N", 0.3333, 0.1667, 0.065], ["N", 0.5, 0.5, 0.065], ["N", 0.6667, 0.8333, 0.065], ["N", 0.5, 0.0, 0.065], ["N", 0.6667, 0.3333, 0.065], ["N", 0.8333, 0.6667, 0.065], ["N", 0.8333, 0.1667, 0.065], ["Ga", 0.0, 0.5, 0.1042], ["Ga", 0.1667, 0.8333, 0.1042], ["Ga", 0.0, 0.0, 0.1042], ["Ga", 0.1667, 0.3333, 0.1042], ["Ga", 0.3333, 0.6667, 0.1042], ["Ga", 0.3333, 0.1667, 0.1042], ["Ga", 0.5, 0.5, 0.1042], ["Ga", 0.6667, 0.8333, 0.1042], ["Ga", 0.5, 0.0, 0.1042], ["Ga", 0.6667, 0.3333, 0.1042], ["Ga", 0.8333, 0.6667, 0.1042], ["Ga", 0.8333, 0.1667, 0.1042], ["N", 0.1667, 0.6667, 0.1171], ["N", 0.3333, 1.0, 0.1171], ["N", 0.1667, 0.1667, 0.1171], ["N", 0.3333, 0.5, 0.1171], ["N", 0.5, 0.8333, 0.1171], ["N", 0.5, 0.3333, 0.1171], ["N", 0.6667, 0.6667, 0.1171], ["N", 0.8333, 1.0, 0.1171], ["N", 0.6667, 0.1667, 0.1171], ["N", 0.8333, 0.5, 0.1171], ["N", 0.0, 0.8333, 0.1171], ["N", 1.0, 0.3333, 0.1171], ["Ga", 0.1667, 0.6667, 0.1563], ["Ga", 0.3333, 1.0, 0.1563], ["Ga", 0.1667, 0.1667, 0.1563], ["Ga", 0.3333, 0.5, 0.1563], ["Ga", 0.5, 0.8333, 0.1563], ["Ga", 0.5, 0.3333, 0.1563], ["Ga", 0.6667, 0.6667, 0.1563], ["Ga", 0.8333, 1.0, 0.1563], ["Ga", 0.6667, 0.1667, 0.1563], ["Ga", 0.8333, 0.5, 0.1563], ["Ga", 0.0, 0.8333, 0.1563], ["Ga", 1.0, 0.3333, 0.1563], ["N", 0.0, 0.5, 0.1692], ["N", 0.1667, 0.8333, 0.1692], ["N", 0.0, 0.0, 0.1692], ["N", 0.1667, 0.3333, 0.1692], ["N", 0.3333, 0.6667, 0.1692], ["N", 0.3333, 0.1667, 0.1692], ["N", 0.5, 0.5, 0.1692], ["N", 0.6667, 0.8333, 0.1692], ["N", 0.5, 0.0, 0.1692], ["N", 0.6667, 0.3333, 0.1692], ["N", 0.8333, 0.6667, 0.1692], ["N", 0.8333, 0.1667, 0.1692], ["Ga", 0.0, 0.5, 0.2084], ["Ga", 0.1667, 0.8333, 0.2084], ["Ga", 0.0, 0.0, 0.2084], ["Ga", 0.1667, 0.3333, 0.2084], ["Ga", 0.3333, 0.6667, 0.2084], ["Ga", 0.3333, 0.1667, 0.2084], ["Ga", 0.5, 0.5, 0.2084], ["Ga", 0.6667, 0.8333, 0.2084], ["Ga", 0.5, 0.0, 0.2084], ["Ga", 0.6667, 0.3333, 0.2084], ["Ga", 0.8333, 0.6667, 0.2084], ["Ga", 0.8333, 0.1667, 0.2084], ["N", 0.1667, 0.6667, 0.2213], ["N", 0.3333, 1.0, 0.2213], ["N", 0.1667, 0.1667, 0.2213], ["N", 0.3333, 0.5, 0.2213], ["N", 0.5, 0.8333, 0.2213], ["N", 0.5, 0.3333, 0.2213], ["N", 0.6667, 0.6667, 0.2213], ["N", 0.8333, 1.0, 0.2213], ["N", 0.6667, 0.1667, 0.2213], ["N", 0.8333, 0.5, 0.2213], ["N", 0.0, 0.8333, 0.2213], ["N", 1.0, 0.3333, 0.2213], ["H", 0.3333, 1.0, 0.2417], ["H", 0.1667, 0.1667, 0.2417], ["H", 0.3333, 0.5, 0.2417], ["H", 0.5, 0.8333, 0.2417], ["H", 0.6667, 0.6667, 0.2417], ["H", 0.6667, 0.1667, 0.2417], ["H", 0.8333, 0.5, 0.2417], ["H", 0.0, 0.8333, 0.2417], ["H", 1.0, 0.3333, 0.2417], ["O", 0.0002, 0.5284, 0.9624], ["Sr", 0.7521, 0.5313, 0.9362], ["La", 0.0803, 0.994, 0.7517], ["O", 0.1425, 0.039, 0.662], ["O", 0.5531, 0.1057, 0.7624], ["O", 0.6073, 0.4699, 0.8955], ["La", 0.3643, 0.9139, 0.7402], ["O", 0.6354, 0.6971, 0.8126], ["La", 0.9162, 0.1008, 0.8787], ["O", 0.1206, 0.2448, 0.597], ["O", 0.1605, 0.7586, 0.6642], ["O", 0.3516, 0.1894, 0.9608], ["O", 0.2841, 0.7493, 0.775], ["La", 0.0012, 0.6046, 0.6308], ["O", 0.5503, 0.1438, 0.8616], ["O", 0.2336, 0.3322, 0.7013], ["O", 0.7227, 0.8583, 0.5975], ["Sr", 0.0285, 0.6018, 0.7564], ["O", 0.1109, 0.5209, 0.7188], ["O", 0.9866, 0.6448, 0.9103], ["O", 0.3372, 0.6564, 0.9613], ["O", 0.432, 0.8725, 0.8261], ["O", 0.5527, 0.5518, 0.9625], ["La", 0.3989, 0.6571, 0.8012], ["La", 0.7176, 0.9374, 0.9458], ["O", 0.6606, 0.3373, 0.6009], ["O", 0.7249, 0.3604, 0.8176], ["O", 0.0943, 0.1841, 0.771], ["O", 0.02, 0.1403, 0.8353], ["O", 0.7479, 0.3191, 0.9144], ["La", 0.5416, 0.8255, 0.6269], ["O", 0.9498, 0.3379, 0.8673], ["Sr", 0.3281, 0.1494, 0.8728], ["La", 0.1371, 0.0524, 0.937], ["Sr", 0.8859, 0.4221, 0.6957], ["O", 0.8315, 0.1571, 0.9627], ["O", 0.0077, 0.6105, 0.8078], ["Sr", 0.3088, 0.9702, 0.6365], ["O", 0.3289, 0.1224, 0.7277], ["La", 0.3389, 0.4641, 0.9375], ["Sr", 0.6683, 0.9404, 0.6919], ["O", 0.9267, 0.9485, 0.9647], ["O", 0.8287, 0.6541, 0.6014], ["O", 0.4473, 0.8106, 0.714], ["La", 0.1901, 0.8483, 0.8114], ["La", 0.74, 0.3732, 0.871], ["La", 0.2708, 0.6373, 0.685], ["La", 0.7883, 0.215, 0.7517], ["O", 0.1366, 0.8506, 0.6021], ["Sr", 0.0004, 0.1724, 0.68], ["O", 0.334, 0.1097, 0.7976], ["O", 0.8565, 0.723, 0.654], ["O", 0.3398, 0.6811, 0.6005], ["La", 0.5288, 0.151, 0.9355], ["O", 0.4242, 0.6205, 0.6524], ["O", 0.1504, 0.861, 0.9638], ["O", 0.8054, 0.6194, 0.8514], ["O", 0.9562, 0.977, 0.7133], ["La", 0.5769, 0.5916, 0.8612], ["O", 0.297, 0.9988, 0.913], ["O", 0.4725, 0.4877, 0.6011], ["O", 0.2088, 0.4769, 0.823], ["O", 0.1764, 0.2461, 0.9008], ["O", 0.1116, 0.8172, 0.7305], ["La", 0.1962, 0.7279, 0.9347], ["O", 0.526, 0.9798, 0.9628], ["La", 0.5235, 0.9086, 0.87], ["O", 0.1516, 0.3152, 0.9616], ["O", 0.3781, 0.3785, 0.8497], ["La", 0.2372, 0.4602, 0.6218], ["La", 0.9175, 0.9013, 0.6246], ["O", 0.4246, 0.6639, 0.8773], ["La", 0.9844, 0.7863, 0.8791], ["O", 0.5238, 0.9756, 0.6573], ["La", 0.0187, 0.8357, 0.6887], ["La", 0.8306, 0.9565, 0.812], ["La", 0.9537, 0.3527, 0.933], ["La", 0.2434, 0.2653, 0.8099], ["O", 0.1784, 0.5133, 0.9153], ["O", 0.3721, 0.4438, 0.7759], ["O", 0.4907, 0.2515, 0.6509], ["La", 0.9601, 0.3679, 0.8157], ["O", 0.81, 0.9856, 0.6504], ["O", 0.7301, 0.9241, 0.8544], ["O", 0.7653, 0.4079, 0.742], ["O", 0.5145, 0.0109, 0.6021], ["Sr", 0.5001, 0.2926, 0.7576], ["La", 0.1887, 0.3894, 0.7449], ["La", 0.3337, 0.2131, 0.6864], ["O", 0.966, 0.8466, 0.7912], ["O", 0.0014, 0.3819, 0.7702], ["La", 0.6384, 0.4994, 0.6315], ["O", 0.8146, 0.1843, 0.7045], ["O", 0.7957, 0.4294, 0.6519], ["La", 0.5581, 0.1177, 0.8117], ["O", 0.9443, 0.9386, 0.9044], ["O", 0.0935, 0.4605, 0.6558], ["O", 0.1718, 0.9177, 0.8525], ["La", 0.795, 0.6004, 0.8058], ["O", 0.0382, 0.48, 0.5981], ["La", 0.6601, 0.1973, 0.6367], ["O", 0.665, 0.3303, 0.9644], ["O", 0.6959, 0.017, 0.9077], ["O", 0.7727, 0.123, 0.7989], ["La", 0.2076, 0.4409, 0.8716]]}, "definitions": "The barrier for holes is the channel's valence edge less the insulator's, and that for electrons is the insulator's conduction edge less the channel's. By our own rule, the glass's valence edge passes over one filled level for every 20 anions, which in oxides usually puts it 0.2 to 0.7 eV under the highest, and with nitrogen can put it further. Its conduction edge passes over up to as many empty levels that are spread over fewer than ten atoms.", "run_times": ["r²SCAN and HSE06 on the channel's crystal (4 atoms): 11 s on 16 vCPUs (Intel Xeon).", "melt, quench and vibrations of the glass with PET-MAD, 6 runs (96 atoms): 636 to 1,810 s each on 4 vCPUs (AMD EPYC, Intel Xeon).", "r²SCAN relaxation of the glass in the DFT code, 6 runs (96 atoms): 175 to 1,143 s each on 16 vCPUs (Intel Xeon).", "levels of the glass in the DFT code, once with HSE06 and twice with dielectric-dependent PBE0, 6 runs (96 atoms): 514 to 843 s each on 16 vCPUs (Intel Xeon).", "melt and quench of the insulator on the channel with PET-MAD, 10 runs (273 atoms): 1,053 to 2,240 s each on 16 vCPUs (AMD EPYC).", "r²SCAN relaxation of the stack in the DFT code, 10 runs (363 atoms): 537 to 1,832 s each on 16 vCPUs (AMD EPYC, Intel Xeon)."]}